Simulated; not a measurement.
{"material": "amorphous SiO₂/largely crystalline HfO₂ with an oxide layer of 75% Ta and 25% Sr", "family": "dipole layers between amorphous silica and largely crystalline hafnia", "design": {"dopant": "Ta", "codopant": "Sr", "share": 25}, "added_cations_1e14_per_cm2": {"Sr": 1.81, "Ta": 5.44}, "method": "Learned potentials made this structure. NEP89 quenched the two films, and PET-MAD relaxed them, and then, with every mass set to 25 u, melted the middle of the stack at 5000 K, held it at 3200 K for 4.5 ps, cooled it to 1400 K in 9 ps and then to 100 K, and relaxed it. r²SCAN at 500 eV (PAW, Γ point, dipole correction) then relaxed it for up to 12 steps, towards 0.12 eV/Å. Atoms tagged 0 stayed where the potentials put them, and those tagged 2 moved as one body. The undoped stacks' and crystalline oxides' values were calculated beforehand in the DFT code, with the same PAW files. A threshold shift is the vacuum step of a blank, which is the same stack with a layer of HfO₂, less this stack's.", "check_against_measurements": "This method missed its check: for six elements, differences between mean shifts were 0.32 V off, where 0.25 was allowed and predicting no change gives 0.44. That supports a large change's direction, and not its size. The other quantities are unchecked. Measured with Sr alone, in other stacks: the most negative of five caps of unknown dose (Kirsch et al., Applied Physics Letters, 2008), whose shifts were 0.25 to 0.6 V in size (Sivasubramani et al., VLSI Symposium 2007).", "limits": "There is no silicon channel, gate metal or fixed charge, and the layer was put at the interface by hand. The potentials have no explicit long-range electrostatics. PET-MAD's energies favour large dipoles more than r²SCAN's do, so it probably exaggerates differences between layers. The slab's free faces can set its gap. The melt's height is fixed by an assumed volume for each oxide, which the added thickness mostly repeats.", "note": "This is one small glass. Its step scatters from glass to glass by 0.6 to 1.2 V, depending on the layer, so only the mean of many is a prediction. A state's shares are as the DFT code divides it among the atoms, and another division would give other shares.", "zero_of_the_shifts": "The blank only adds HfO₂ to HfO₂, which should shift nothing, yet its vacuum step lies 0.26 ± 0.05 V from that of the stack with no layer, for an unknown cause. So the zero of these shifts is unsure by about that much, and those from the blank were mostly more negative than the measured ones.", "threshold_shift_of_all_cells_V": {"mean": -0.465, "standard_error": 0.065, "cells": 127, "mean_from_the_stack_with_no_layer": -0.205}, "r2SCAN": {"vacuum_step_hafnia_less_silica_eV": 0.947, "slab_gap_eV": 3.494, "highest_filled_state_shares": {"Si": 0.0, "O": 0.93, "Hf": 0.07, "Sr": 0.0, "Ta": 0.0}, "lowest_empty_state_shares": {"Si": 0.01, "O": 0.34, "Hf": 0.03, "Sr": 0.0, "Ta": 0.61}, "threshold_shift_V": -1.343, "largest_force_left_eV_per_angstrom": 0.098, "dopants": {"Sr": {"effective_coordination_number": 6.44, "oxygen_bond_angstrom": 2.605, "share_of_its_oxygens_on_Si": 0.5, "share_of_its_oxygens_on_Hf": 0.36}, "Ta": {"effective_coordination_number": 5.29, "oxygen_bond_angstrom": 1.939, "share_of_its_oxygens_on_Si": 0.3, "share_of_its_oxygens_on_Hf": 0.56}}, "Si_O_Si_bridges": 43, "oxygens_on_one_Si": 10, "O_O_bonds": 0}, "structure_from_the_learned_potentials": {"cell_angstrom": [10.5, 10.5, 31.0], "elements": "Si O O Si Si Si Si O O Si Si O Si O O O O O O Si O O Si O O O O Si O Si O Si O O O O O O Si O O O Si O Si O Si Si O Si O Si Si O O Si O O O O O O O Si O Si O O O O O O O O O O Hf O O O O O O Hf Hf O Hf Hf Hf Hf O Hf O O Hf Hf Hf O O O O O O Hf Hf O O O O O O O Hf O O Hf O O O O O Hf O Hf O O O O O O O Hf O Hf O Hf Hf O O O Hf O Hf Hf Sr O Ta Ta O O Ta O O O O O O O O O O O Sr O O Ta Ta O Ta", "tags": "1110011111001010100011011001101010001010101110000111001010011011011101011112112112111111121112112111212211211121221112212111221212211211211122111111111111111111111111111", "positions_angstrom": [[8.207, 2.41, 12.284], [3.902, 4.453, 10.81], [4.25, 0.301, 12.528], [3.596, 3.694, 6.885], [5.059, 10.08, 8.705], [5.882, 6.064, 12.913], [0.617, 7.465, 13.404], [8.103, 0.95, 11.534], [9.698, 2.579, 12.926], [0.635, 10.342, 13.736], [6.963, 6.134, 8.472], [6.933, 4.547, 8.763], [9.158, 10.258, 11.318], [4.485, 0.013, 5.494], [5.743, 5.994, 14.495], [4.47, 0.942, 8.008], [10.406, 7.834, 17.861], [0.477, 1.61, 8.152], [4.698, 9.013, 7.557], [1.615, 8.083, 7.344], [2.015, 6.543, 13.334], [10.18, 5.979, 9.623], [4.222, 6.594, 6.838], [10.491, 4.949, 12.075], [8.238, 3.481, 11.02], [10.227, 4.294, 7.494], [6.672, 10.283, 8.871], [4.307, 9.54, 11.545], [6.223, 4.752, 12.079], [5.058, 1.201, 6.491], [9.358, 2.026, 16.185], [3.952, 9.093, 6.093], [10.084, 10.493, 10.029], [4.401, 7.62, 5.557], [2.312, 8.982, 6.134], [0.42, 6.954, 7.271], [0.152, 7.494, 11.821], [8.428, 6.353, 7.77], [3.046, 3.543, 9.756], [5.656, 6.439, 7.58], [8.335, 8.875, 11.107], [4.059, 3.789, 8.432], [5.153, 3.69, 11.522], [3.012, 2.154, 10.652], [7.289, 3.27, 9.722], [4.502, 2.638, 6.041], [7.608, 0.792, 7.972], [0.862, 3.185, 7.969], [8.03, 2.126, 8.844], [7.022, 7.974, 11.124], [9.727, 10.11, 12.879], [0.45, 6.096, 11.019], [9.959, 5.845, 8.01], [2.048, 3.235, 6.869], [5.808, 8.928, 11.627], [10.395, 0.1, 8.406], [6.822, 7.084, 9.811], [1.39, 3.783, 9.396], [3.802, 5.15, 6.236], [4.166, 9.892, 9.993], [1.803, 3.367, 12.921], [8.996, 0.065, 7.543], [9.459, 5.414, 16.638], [2.931, 6.91, 12.002], [0.916, 9.347, 8.145], [0.248, 3.778, 13.172], [5.887, 2.758, 10.414], [3.096, 8.502, 11.805], [6.688, 1.162, 6.656], [2.081, 6.224, 10.792], [2.917, 7.122, 7.752], [7.099, 7.068, 12.496], [3.422, 4.857, 20.514], [1.345, 3.516, 20.809], [6.524, 8.308, 21.512], [6.773, 0.258, 25.506], [8.753, 3.805, 19.668], [1.256, 0.744, 21.417], [8.703, 6.035, 23.866], [2.507, 8.509, 19.235], [2.248, 5.799, 18.412], [9.967, 3.994, 23.124], [4.826, 7.126, 19.766], [1.663, 10.334, 19.717], [4.695, 1.614, 19.648], [9.162, 7.702, 21.799], [6.143, 10.498, 17.232], [6.542, 6.278, 20.415], [0.161, 2.375, 22.082], [5.3, 5.835, 24.375], [6.731, 4.376, 19.707], [5.674, 2.231, 22.555], [5.643, 8.654, 16.665], [3.613, 9.426, 24.334], [4.894, 8.94, 20.664], [10.34, 5.933, 22.488], [7.639, 7.613, 23.159], [3.465, 7.797, 21.889], [3.837, 6.755, 16.272], [0.548, 0.336, 17.971], [6.685, 4.836, 25.349], [9.526, 9.221, 15.645], [0.405, 7.536, 23.629], [5.533, 9.877, 24.315], [2.289, 7.665, 17.21], [4.496, 1.018, 16.521], [7.447, 2.701, 23.416], [6.339, 6.008, 22.498], [5.203, 10.144, 19.081], [1.643, 3.159, 16.802], [2.025, 2.498, 23.25], [2.649, 1.431, 18.764], [2.777, 0.57, 23.078], [6.098, 7.906, 24.486], [7.762, 7.318, 19.276], [9.654, 7.536, 19.766], [3.909, 2.414, 21.386], [6.418, 0.29, 22.698], [4.659, 4.122, 23.352], [4.425, 6.478, 12.364], [3.546, 6.566, 24.877], [2.941, 3.992, 22.32], [0.215, 4.151, 14.757], [2.513, 1.013, 16.503], [8.581, 9.292, 23.777], [9.925, 0.826, 23.221], [9.227, 2.301, 20.732], [8.938, 2.422, 25.455], [0.751, 0.63, 15.147], [1.874, 5.661, 22.843], [4.493, 1.312, 23.902], [2.237, 3.814, 18.991], [4.312, 3.419, 18.518], [8.215, 0.951, 24.336], [8.14, 3.624, 17.686], [10.228, 9.388, 22.55], [8.339, 4.078, 24.55], [8.143, 10.377, 17.704], [3.575, 10.401, 21.179], [6.267, 1.911, 20.726], [2.496, 7.694, 23.633], [1.492, 9.625, 23.382], [5.476, 1.944, 14.674], [2.732, 6.678, 20.295], [2.731, 4.804, 15.107], [5.675, 3.464, 15.925], [6.177, 3.692, 17.781], [9.668, 0.238, 16.755], [7.712, 7.275, 15.87], [2.515, 9.554, 16.673], [10.171, 3.659, 16.661], [1.112, 6.838, 15.85], [1.49, 0.61, 12.601], [6.652, 0.432, 15.254], [9.764, 7.061, 14.164], [1.228, 8.865, 13.901], [0.059, 3.82, 18.558], [10.42, 9.348, 20.394], [6.033, 5.684, 17.62], [9.04, 5.47, 20.697], [3.27, 1.802, 14.565], [4.582, 2.962, 12.855], [7.677, 9.07, 14.078], [6.279, 1.843, 18.193], [0.78, 6.665, 20.686], [2.912, 1.807, 12.581], [9.671, 7.202, 16.144], [7.065, 2.439, 13.399], [5.794, 6.862, 16.249]]}, "structure_after_r2SCAN": {"cell_angstrom": [10.5, 10.5, 31.0], "elements": "Si O O Si Si Si Si O O Si Si O Si O O O O O O Si O O Si O O O O Si O Si O Si O O O O O O Si O O O Si O Si O Si Si O Si O Si Si O O Si O O O O O O O Si O Si O O O O O O O O O O Hf O O O O O O Hf Hf O Hf Hf Hf Hf O Hf O O Hf Hf Hf O O O O O O Hf Hf O O O O O O O Hf O O Hf O O O O O Hf O Hf O O O O O O O Hf O Hf O Hf Hf O O O Hf O Hf Hf Sr O Ta Ta O O Ta O O O O O O O O O O O Sr O O Ta Ta O Ta", "tags": "1110011111001010100011011001101010001010101110000111001010011011011101011112112112111111121112112111212211211121221112212111221212211211211122111111111111111111111111111", "positions_angstrom": [[8.218, 2.404, 12.257], [3.897, 4.437, 10.801], [4.281, 0.307, 12.505], [3.596, 3.694, 6.885], [5.059, 10.08, 8.705], [5.909, 6.046, 12.845], [0.656, 7.414, 13.424], [8.105, 0.941, 11.512], [9.715, 2.564, 12.876], [0.653, 10.301, 13.696], [6.963, 6.134, 8.472], [6.933, 4.547, 8.763], [9.167, 10.256, 11.307], [4.485, 0.013, 5.494], [5.754, 5.962, 14.421], [4.47, 0.942, 8.008], [10.445, 7.798, 17.773], [0.477, 1.61, 8.152], [4.698, 9.013, 7.557], [1.615, 8.083, 7.344], [2.062, 6.5, 13.295], [10.188, 5.995, 9.613], [4.222, 6.594, 6.838], [10.502, 4.943, 12.025], [8.25, 3.479, 10.997], [10.227, 4.294, 7.494], [6.672, 10.283, 8.871], [4.33, 9.535, 11.543], [6.241, 4.734, 12.012], [5.058, 1.201, 6.491], [9.371, 1.978, 16.09], [3.952, 9.093, 6.093], [10.1, 10.5, 10.022], [4.401, 7.62, 5.557], [2.312, 8.982, 6.134], [0.42, 6.954, 7.271], [0.205, 7.493, 11.822], [8.428, 6.353, 7.77], [3.043, 3.524, 9.755], [5.656, 6.439, 7.58], [8.355, 8.873, 11.064], [4.059, 3.789, 8.432], [5.156, 3.671, 11.493], [3.028, 2.126, 10.612], [7.287, 3.269, 9.716], [4.502, 2.638, 6.041], [7.608, 0.792, 7.972], [0.862, 3.185, 7.969], [8.03, 2.126, 8.844], [7.04, 7.978, 11.102], [9.738, 10.096, 12.853], [0.477, 6.11, 11.004], [9.959, 5.845, 8.01], [2.048, 3.235, 6.869], [5.839, 8.936, 11.624], [10.395, 0.1, 8.406], [6.817, 7.101, 9.783], [1.39, 3.783, 9.396], [3.802, 5.15, 6.236], [4.171, 9.857, 9.982], [1.794, 3.354, 12.857], [8.996, 0.065, 7.543], [9.488, 5.397, 16.631], [2.96, 6.905, 11.97], [0.916, 9.347, 8.145], [0.248, 3.776, 13.126], [5.888, 2.737, 10.384], [3.125, 8.503, 11.82], [6.688, 1.162, 6.656], [2.106, 6.238, 10.747], [2.917, 7.122, 7.752], [7.136, 7.043, 12.443], [3.417, 4.792, 20.411], [1.35, 3.44, 20.711], [6.523, 8.22, 21.385], [6.77, 0.192, 25.4], [8.747, 3.733, 19.58], [1.269, 0.697, 21.32], [8.7, 5.968, 23.76], [2.526, 8.446, 19.135], [2.261, 5.746, 18.287], [9.964, 3.928, 23.019], [4.834, 7.063, 19.652], [1.685, 10.273, 19.648], [4.701, 1.543, 19.573], [9.155, 7.632, 21.69], [6.151, 10.459, 17.149], [6.543, 6.218, 20.307], [0.156, 2.307, 21.991], [5.297, 5.768, 24.27], [6.728, 4.309, 19.606], [5.669, 2.178, 22.464], [5.669, 8.632, 16.509], [3.61, 9.359, 24.228], [4.894, 8.87, 20.555], [10.335, 5.857, 22.393], [7.636, 7.546, 23.054], [3.457, 7.741, 21.774], [3.85, 6.738, 16.181], [0.543, 0.29, 17.921], [6.682, 4.769, 25.244], [9.545, 9.188, 15.572], [0.402, 7.469, 23.524], [5.53, 9.81, 24.21], [2.282, 7.632, 17.121], [4.502, 0.971, 16.413], [7.444, 2.634, 23.31], [6.345, 5.929, 22.38], [5.216, 10.075, 18.972], [1.633, 3.114, 16.729], [2.022, 2.431, 23.145], [2.651, 1.384, 18.666], [2.774, 0.503, 22.973], [6.095, 7.839, 24.38], [7.795, 7.215, 19.158], [9.674, 7.465, 19.684], [3.899, 2.339, 21.296], [6.415, 0.224, 22.593], [4.656, 4.055, 23.247], [4.471, 6.481, 12.269], [3.543, 6.5, 24.772], [2.938, 3.925, 22.227], [0.211, 4.152, 14.702], [2.518, 0.975, 16.454], [8.578, 9.225, 23.671], [9.922, 0.76, 23.115], [9.238, 2.227, 20.62], [8.934, 2.355, 25.35], [0.771, 0.602, 15.096], [1.87, 5.594, 22.738], [4.49, 1.246, 23.796], [2.235, 3.752, 18.909], [4.32, 3.356, 18.431], [8.212, 0.884, 24.231], [8.137, 3.564, 17.579], [10.224, 9.313, 22.466], [8.336, 4.011, 24.445], [8.148, 10.329, 17.618], [3.574, 10.343, 21.038], [6.274, 1.859, 20.628], [2.493, 7.627, 23.528], [1.488, 9.558, 23.276], [5.48, 1.921, 14.619], [2.735, 6.613, 20.186], [2.741, 4.749, 15.098], [5.659, 3.453, 15.842], [6.164, 3.651, 17.712], [9.679, 0.202, 16.689], [7.723, 7.23, 15.78], [2.527, 9.52, 16.592], [10.147, 3.623, 16.601], [1.117, 6.848, 15.714], [1.514, 0.564, 12.556], [6.68, 0.425, 15.172], [9.755, 7.015, 14.104], [1.252, 8.834, 13.873], [0.054, 3.765, 18.487], [10.464, 9.264, 20.314], [6.012, 5.64, 17.543], [9.05, 5.382, 20.611], [3.253, 1.809, 14.509], [4.585, 2.952, 12.821], [7.676, 9.046, 14.045], [6.277, 1.794, 18.09], [0.783, 6.569, 20.565], [2.904, 1.796, 12.566], [9.67, 7.169, 16.081], [7.07, 2.453, 13.354], [5.802, 6.823, 16.171]]}, "run_times": ["melt and quench of 2 cells with the learned potential PET-MAD, 64 runs (169 atoms): 2,132 to 3,980 s each on 4 vCPUs (AMD EPYC, Intel Xeon).", "r²SCAN relaxation, 128 runs (169 atoms): 130 to 752 s each on 16 vCPUs (AMD EPYC, Intel Xeon).", "HSE06 single point, 4 runs (169 atoms): 419 to 652 s each on 16 vCPUs (AMD EPYC)."]}